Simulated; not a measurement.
{"formula": "SrMo2O4(AsO4)2", "space_group": "P2_1/c", "property": "infrared spectrum", "method": {"name": "r²SCAN, from the harmonic vibrations at Γ and the Born charges", "program": "dft", "known_error": "In our tests of r²SCAN on 200 measured infrared and Raman lines of 41 crystals, half of the frequencies were within 1.6% and nine in ten within 7%, soft ones worst, but no intensity was compared with a measurement."}, "notes": ["By symmetry, the optical modes are 24Ag + 24Bg, seen in Raman spectra alone; and 26Au + 25Bu, seen in infrared spectra alone.", "Only a few kinds of bond are examined in naming a mode's motion, so it may also stretch others.", "The lines are at their harmonic, transverse frequencies. Stability away from Γ wasn't calculated. Intensities are areas, averaged over directions and for a mole of the formula as it's written. A relative one has the largest as 100, and is null where symmetry forbids the line. Brackets give the direction of the field that is absorbed. Only the main shares of the kinetic energy are given.", "The remaining notes are on the crystal's structure and ground state.", "In a wide-gap oxide of Ti, V, Nb, Ta, Mo or W, the gap in r²SCAN is typically 0 to 15% below the measured edge of absorption, by our tests."], "structure": {"cell": {"a": 6.581, "b": 6.876, "c": 10.543, "beta": 91.63}, "sites": [["Sr", "2a", 0, 0, 0], ["Mo", "4e", 0.2517, 0.0454, 0.6647], ["As", "4e", 0.2428, 0.041, 0.3454], ["O", "4e", 0.0477, 0.6198, 0.8405], ["O", "4e", 0.2125, 0.6787, 0.0963], ["O", "4e", 0.2243, 0.185, 0.4728], ["O", "4e", 0.2432, 0.1474, 0.2016], ["O", "4e", 0.2575, 0.5102, 0.3222], ["O", "4e", 0.4615, 0.5899, 0.8603]], "relaxed_in": "r²SCAN", "starting_structure": "a calculated one from the Materials Project"}, "values": {"infrared_active_lines": 51, "strongest_line_cm-1": 770, "its_intensity_km_per_mol": 3256, "total_intensity_km_per_mol": 14169, "highest_polar_longitudinal_frequency_cm-1": 1001, "lines": [{"frequency_cm-1": 56, "symmetry": "Au (∥ b)", "relative_intensity": 0, "raman_active": false, "kinetic_energy": "Mo 36%, O 27%, Sr 26%"}, {"frequency_cm-1": 60, "symmetry": "Bu (⊥ b)", "relative_intensity": 0, "raman_active": false, "kinetic_energy": "Sr 82%"}, {"frequency_cm-1": 66, "symmetry": "Au (∥ b)", "relative_intensity": 1, "raman_active": false, "kinetic_energy": "Sr 88%"}, {"frequency_cm-1": 74, "symmetry": "Ag", "relative_intensity": null, "raman_active": true, "kinetic_energy": "O 39%, Mo 34%, As 27%"}, {"frequency_cm-1": 79, "symmetry": "Bg", "relative_intensity": null, "raman_active": true, "kinetic_energy": "Mo 47%, As 28%, O 26%"}, {"frequency_cm-1": 80, "symmetry": "Bu (⊥ b)", "relative_intensity": 3, "raman_active": false, "kinetic_energy": "Sr 80%"}, {"frequency_cm-1": 89, "symmetry": "Au (∥ b)", "relative_intensity": 0, "raman_active": false, "kinetic_energy": "Sr 46%, Mo 28%, O 16%"}, {"frequency_cm-1": 94, "symmetry": "Ag", "relative_intensity": null, "raman_active": true, "kinetic_energy": "Mo 53%, O 30%, As 17%"}, {"frequency_cm-1": 97, "symmetry": "Bu (⊥ b)", "relative_intensity": 1, "raman_active": false, "kinetic_energy": "O 48%, Sr 28%, As 17%"}, {"frequency_cm-1": 105, "symmetry": "Au (∥ b)", "relative_intensity": 2, "raman_active": false, "kinetic_energy": "Sr 66%, Mo 18%"}, {"frequency_cm-1": 114, "symmetry": "Ag", "relative_intensity": null, "raman_active": true, "kinetic_energy": "Mo 51%, O 36%"}, {"frequency_cm-1": 126, "symmetry": "Bg", "relative_intensity": null, "raman_active": true, "kinetic_energy": "O 47%, Mo 44%"}, {"frequency_cm-1": 127, "symmetry": "Au (∥ b)", "relative_intensity": 0, "raman_active": false, "kinetic_energy": "Sr 35%, O 32%, As 17%"}, {"frequency_cm-1": 133, "symmetry": "Ag", "relative_intensity": null, "raman_active": true, "kinetic_energy": "O 89%"}, {"frequency_cm-1": 135, "symmetry": "Bg", "relative_intensity": null, "raman_active": true, "kinetic_energy": "Mo 47%, O 44%"}, {"frequency_cm-1": 139, "symmetry": "Bu (⊥ b)", "relative_intensity": 1, "raman_active": false, "kinetic_energy": "O 49%, Mo 24%, Sr 17%"}, {"frequency_cm-1": 146, "symmetry": "Bg", "relative_intensity": null, "raman_active": true, "kinetic_energy": "O 75%"}, {"frequency_cm-1": 146, "symmetry": "Bu (⊥ b)", "relative_intensity": 0, "raman_active": false, "kinetic_energy": "Sr 47%, O 37%"}, {"frequency_cm-1": 152, "symmetry": "Ag", "relative_intensity": null, "raman_active": true, "kinetic_energy": "O 45%, As 41%"}, {"frequency_cm-1": 154, "symmetry": "Bu (⊥ b)", "relative_intensity": 1, "raman_active": false, "kinetic_energy": "O 54%, Mo 34%"}, {"frequency_cm-1": 156, "symmetry": "Au (∥ b)", "relative_intensity": 0, "raman_active": false, "kinetic_energy": "O 77%, As 18%"}, {"frequency_cm-1": 159, "symmetry": "Bg", "relative_intensity": null, "raman_active": true, "kinetic_energy": "O 63%, Mo 24%"}, {"frequency_cm-1": 164, "symmetry": "Bg", "relative_intensity": null, "raman_active": true, "kinetic_energy": "O 58%, As 37%"}, {"frequency_cm-1": 169, "symmetry": "Au (∥ b)", "relative_intensity": 0, "raman_active": false, "kinetic_energy": "O 59%, As 35%"}, {"frequency_cm-1": 174, "symmetry": "Ag", "relative_intensity": null, "raman_active": true, "kinetic_energy": "O 78%, Mo 18%"}, {"frequency_cm-1": 179, "symmetry": "Bu (⊥ b)", "relative_intensity": 5, "raman_active": false, "kinetic_energy": "O 67%, As 26%"}, {"frequency_cm-1": 184, "symmetry": "Ag", "relative_intensity": null, "raman_active": true, "kinetic_energy": "O 58%, As 33%"}, {"frequency_cm-1": 189, "symmetry": "Bg", "relative_intensity": null, "raman_active": true, "kinetic_energy": "O 54%, As 44%"}, {"frequency_cm-1": 199, "symmetry": "Au (∥ b)", "relative_intensity": 0, "raman_active": false, "kinetic_energy": "O 60%, As 16%"}, {"frequency_cm-1": 206, "symmetry": "Au (∥ b)", "relative_intensity": 0, "raman_active": false, "kinetic_energy": "O 65%, As 24%"}, {"frequency_cm-1": 207, "symmetry": "Bu (⊥ b)", "relative_intensity": 2, "raman_active": false, "kinetic_energy": "O 57%, As 29%"}, {"frequency_cm-1": 209, "symmetry": "Ag", "relative_intensity": null, "raman_active": true, "kinetic_energy": "O 53%, As 39%"}, {"frequency_cm-1": 227, "symmetry": "Au (∥ b)", "relative_intensity": 3, "raman_active": false, "kinetic_energy": "O 55%, Mo 25%, As 19%"}, {"frequency_cm-1": 229, "symmetry": "Bu (⊥ b)", "relative_intensity": 17, "raman_active": false, "kinetic_energy": "O 51%, Mo 33%, As 16%"}, {"frequency_cm-1": 231, "symmetry": "Bg", "relative_intensity": null, "raman_active": true, "kinetic_energy": "O 80%"}, {"frequency_cm-1": 232, "symmetry": "Ag", "relative_intensity": null, "raman_active": true, "kinetic_energy": "O 91%"}, {"frequency_cm-1": 240, "symmetry": "Bg", "relative_intensity": null, "raman_active": true, "kinetic_energy": "O 81%"}, {"frequency_cm-1": 255, "symmetry": "Bu (⊥ b)", "relative_intensity": 60, "raman_active": false, "kinetic_energy": "O 69%, Mo 27%"}, {"frequency_cm-1": 263, "symmetry": "Au (∥ b)", "relative_intensity": 0, "raman_active": false, "kinetic_energy": "O 83%, Mo 17%"}, {"frequency_cm-1": 267, "symmetry": "Au (∥ b)", "relative_intensity": 0, "raman_active": false, "kinetic_energy": "O 92%"}, {"frequency_cm-1": 269, "symmetry": "Bg", "relative_intensity": null, "raman_active": true, "kinetic_energy": "O 84%"}, {"frequency_cm-1": 278, "symmetry": "Ag", "relative_intensity": null, "raman_active": true, "kinetic_energy": "O 88%"}, {"frequency_cm-1": 281, "symmetry": "Bu (⊥ b)", "relative_intensity": 2, "raman_active": false, "kinetic_energy": "O 88%"}, {"frequency_cm-1": 284, "symmetry": "Bg", "relative_intensity": null, "raman_active": true, "kinetic_energy": "O 85%"}, {"frequency_cm-1": 291, "symmetry": "Bu (⊥ b)", "relative_intensity": 3, "raman_active": false, "kinetic_energy": "O 95%"}, {"frequency_cm-1": 298, "symmetry": "Ag", "relative_intensity": null, "raman_active": true, "kinetic_energy": "O 86%"}, {"frequency_cm-1": 318, "symmetry": "Au (∥ b)", "relative_intensity": 0, "raman_active": false, "kinetic_energy": "O 89%"}, {"frequency_cm-1": 323, "symmetry": "Bu (⊥ b)", "relative_intensity": 4, "raman_active": false, "kinetic_energy": "O 98%"}, {"frequency_cm-1": 339, "symmetry": "Au (∥ b)", "relative_intensity": 0, "raman_active": false, "kinetic_energy": "O 90%"}, {"frequency_cm-1": 370, "symmetry": "Bg", "relative_intensity": null, "raman_active": true, "kinetic_energy": "O 87%"}, {"frequency_cm-1": 371, "symmetry": "Bg", "relative_intensity": null, "raman_active": true, "kinetic_energy": "O 81%"}, {"frequency_cm-1": 374, "symmetry": "Ag", "relative_intensity": null, "raman_active": true, "kinetic_energy": "O 96%"}, {"frequency_cm-1": 381, "symmetry": "Bu (⊥ b)", "relative_intensity": 7, "raman_active": false, "kinetic_energy": "O 82%"}, {"frequency_cm-1": 386, "symmetry": "Ag", "relative_intensity": null, "raman_active": true, "kinetic_energy": "O 91%"}, {"frequency_cm-1": 388, "symmetry": "Au (∥ b)", "relative_intensity": 2, "raman_active": false, "kinetic_energy": "O 94%"}, {"frequency_cm-1": 391, "symmetry": "Bu (⊥ b)", "relative_intensity": 4, "raman_active": false, "kinetic_energy": "O 86%"}, {"frequency_cm-1": 392, "symmetry": "Bg", "relative_intensity": null, "raman_active": true, "kinetic_energy": "O 95%"}, {"frequency_cm-1": 396, "symmetry": "Au (∥ b)", "relative_intensity": 0, "raman_active": false, "kinetic_energy": "O 76%, Mo 15%"}, {"frequency_cm-1": 397, "symmetry": "Ag", "relative_intensity": null, "raman_active": true, "kinetic_energy": "O 89%"}, {"frequency_cm-1": 405, "symmetry": "Bu (⊥ b)", "relative_intensity": 10, "raman_active": false, "kinetic_energy": "O 83%"}, {"frequency_cm-1": 416, "symmetry": "Au (∥ b)", "relative_intensity": 6, "raman_active": false, "kinetic_energy": "O 75%"}, {"frequency_cm-1": 425, "symmetry": "Ag", "relative_intensity": null, "raman_active": true, "kinetic_energy": "O 70%, As 17%"}, {"frequency_cm-1": 426, "symmetry": "Au (∥ b)", "relative_intensity": 0, "raman_active": false, "kinetic_energy": "O 96%"}, {"frequency_cm-1": 429, "symmetry": "Bu (⊥ b)", "relative_intensity": 19, "raman_active": false, "kinetic_energy": "O 67%, As 17%, Mo 17%", "motion": "stretches Mo–O"}, {"frequency_cm-1": 433, "symmetry": "Bg", "relative_intensity": null, "raman_active": true, "kinetic_energy": "O 70%, As 16%"}, {"frequency_cm-1": 436, "symmetry": "Ag", "relative_intensity": null, "raman_active": true, "kinetic_energy": "O 92%"}, {"frequency_cm-1": 448, "symmetry": "Bg", "relative_intensity": null, "raman_active": true, "kinetic_energy": "O 80%"}, {"frequency_cm-1": 451, "symmetry": "Au (∥ b)", "relative_intensity": 4, "raman_active": false, "kinetic_energy": "O 67%, As 19%"}, {"frequency_cm-1": 451, "symmetry": "Bu (⊥ b)", "relative_intensity": 0, "raman_active": false, "kinetic_energy": "O 89%"}, {"frequency_cm-1": 458, "symmetry": "Ag", "relative_intensity": null, "raman_active": true, "kinetic_energy": "O 71%, As 16%"}, {"frequency_cm-1": 462, "symmetry": "Bg", "relative_intensity": null, "raman_active": true, "kinetic_energy": "O 90%"}, {"frequency_cm-1": 495, "symmetry": "Ag", "relative_intensity": null, "raman_active": true, "kinetic_energy": "O 77%, As 18%"}, {"frequency_cm-1": 507, "symmetry": "Au (∥ b)", "relative_intensity": 13, "raman_active": false, "kinetic_energy": "O 78%, As 17%"}, {"frequency_cm-1": 511, "symmetry": "Bg", "relative_intensity": null, "raman_active": true, "kinetic_energy": "O 79%"}, {"frequency_cm-1": 523, "symmetry": "Bu (⊥ b)", "relative_intensity": 6, "raman_active": false, "kinetic_energy": "O 76%, As 16%"}, {"frequency_cm-1": 767, "symmetry": "Ag", "relative_intensity": null, "raman_active": true, "kinetic_energy": "O 83%, As 17%", "motion": "stretches As–O"}, {"frequency_cm-1": 768, "symmetry": "Au (∥ b)", "relative_intensity": 31, "raman_active": false, "kinetic_energy": "O 84%, As 16%", "motion": "stretches As–O"}, {"frequency_cm-1": 769, "symmetry": "Bg", "relative_intensity": null, "raman_active": true, "kinetic_energy": "O 86%", "motion": "stretches As–O"}, {"frequency_cm-1": 770, "symmetry": "Bu (⊥ b)", "relative_intensity": 100, "raman_active": false, "kinetic_energy": "O 86%", "motion": "stretches As–O"}, {"frequency_cm-1": 771, "symmetry": "Au (∥ b)", "relative_intensity": 1, "raman_active": false, "kinetic_energy": "O 85%", "motion": "stretches As–O"}, {"frequency_cm-1": 772, "symmetry": "Ag", "relative_intensity": null, "raman_active": true, "kinetic_energy": "O 86%", "motion": "stretches As–O"}, {"frequency_cm-1": 790, "symmetry": "Bg", "relative_intensity": null, "raman_active": true, "kinetic_energy": "O 83%, As 16%", "motion": "stretches As–O"}, {"frequency_cm-1": 803, "symmetry": "Bu (⊥ b)", "relative_intensity": 58, "raman_active": false, "kinetic_energy": "O 79%, As 20%", "motion": "stretches As–O"}, {"frequency_cm-1": 808, "symmetry": "Ag", "relative_intensity": null, "raman_active": true, "kinetic_energy": "O 80%, As 20%", "motion": "stretches As–O"}, {"frequency_cm-1": 833, "symmetry": "Bu (⊥ b)", "relative_intensity": 3, "raman_active": false, "kinetic_energy": "O 89%", "motion": "stretches As–O"}, {"frequency_cm-1": 845, "symmetry": "Bg", "relative_intensity": null, "raman_active": true, "kinetic_energy": "O 87%", "motion": "stretches As–O"}, {"frequency_cm-1": 849, "symmetry": "Au (∥ b)", "relative_intensity": 0, "raman_active": false, "kinetic_energy": "O 87%", "motion": "stretches As–O"}, {"frequency_cm-1": 869, "symmetry": "Bg", "relative_intensity": null, "raman_active": true, "kinetic_energy": "O 94%", "motion": "stretches As–O and Mo–O"}, {"frequency_cm-1": 874, "symmetry": "Ag", "relative_intensity": null, "raman_active": true, "kinetic_energy": "O 95%", "motion": "stretches As–O and Mo–O"}, {"frequency_cm-1": 874, "symmetry": "Au (∥ b)", "relative_intensity": 5, "raman_active": false, "kinetic_energy": "O 93%", "motion": "stretches As–O and Mo–O"}, {"frequency_cm-1": 875, "symmetry": "Bu (⊥ b)", "relative_intensity": 10, "raman_active": false, "kinetic_energy": "O 96%", "motion": "stretches As–O and Mo–O"}, {"frequency_cm-1": 913, "symmetry": "Bu (⊥ b)", "relative_intensity": 23, "raman_active": false, "kinetic_energy": "O 83%, Mo 16%", "motion": "stretches Mo–O"}, {"frequency_cm-1": 915, "symmetry": "Ag", "relative_intensity": null, "raman_active": true, "kinetic_energy": "O 84%", "motion": "stretches Mo–O"}, {"frequency_cm-1": 920, "symmetry": "Au (∥ b)", "relative_intensity": 8, "raman_active": false, "kinetic_energy": "O 83%, Mo 16%", "motion": "stretches Mo–O"}, {"frequency_cm-1": 939, "symmetry": "Bg", "relative_intensity": null, "raman_active": true, "kinetic_energy": "O 86%", "motion": "stretches Mo–O"}, {"frequency_cm-1": 971, "symmetry": "Ag", "relative_intensity": null, "raman_active": true, "kinetic_energy": "O 92%", "motion": "stretches Mo–O"}, {"frequency_cm-1": 980, "symmetry": "Au (∥ b)", "relative_intensity": 7, "raman_active": false, "kinetic_energy": "O 90%", "motion": "stretches Mo–O"}, {"frequency_cm-1": 982, "symmetry": "Bu (⊥ b)", "relative_intensity": 6, "raman_active": false, "kinetic_energy": "O 90%", "motion": "stretches Mo–O"}, {"frequency_cm-1": 1000, "symmetry": "Bg", "relative_intensity": null, "raman_active": true, "kinetic_energy": "O 87%", "motion": "stretches Mo–O"}]}, "ground_state": {"method": "r²SCAN", "program": "dft", "energy_above_hull_meV_per_atom": 23, "magnetic_order": "none"}, "notes_on_the_results": {"notes": ["The Born charges, as means over directions and each element's atoms, are 2.93 for Sr, 5.34 for Mo, 4.07 for As and −1.81 for O. A line's dipole needn't follow from the mean Born charges, since their principal values run from 2.19 to 3.36 for Sr, from 3.72 to 6.62 for Mo, from 2.71 to 5.34 for As and from −4.93 to −0.59 for O."]}, "run_times": {"this_property": ["r²SCAN DFPT Γ-point phonons, permittivity and Born charges with their ground state (34 atoms, 24 k-points, further k-points of its own for the field's response): 2.2 min on 16 vCPUs (AMD EPYC)."]}}